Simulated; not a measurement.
{"formula": "Bi2CuAlS5", "space_group": "Cmc2_1", "property": "Bader charges", "method": {"name": "r²SCAN, with Bader's analysis of the density", "program": "our DFT code", "known_error": "In our tests on over 100 crystals, our DFT code's and VASP's mean charges of an element differed by 0.01 e in the median, and by about 0.3 e at most, in perchlorates, where our DFT code's match a calculation with all the electrons."}, "notes": ["Sites are numbered by element in the order of the structure's list, and are given only where an element's atoms differ by 0.05 e or more.", "A Bader charge is not an oxidation state: in a salt it's usually smaller, and in an alloy it also counts how the atoms share the space.", "Our own script averages the atoms' charges, and gives any maximum of the density on a bond between two like atoms of a non-metal or metalloid to those atoms.", "The values leave out spin–orbit coupling.", "The remaining notes are on the crystal's structure and ground state.", "The ground state's two gaps alone don't show whether spin–orbit coupling has inverted the bands.", "r²SCAN puts Cu's and Ag's filled d levels too high, so such a compound's gap is typically 0.6 to 1.1 eV too narrow, and can close.", "With spin–orbit coupling a gap in r²SCAN is usually too narrow, unless the bands are inverted, so it needn't be nearer the real one than the gap without."], "structure": {"cell": {"a": 3.793, "b": 17.783, "c": 11.771}, "sites": [["Bi", "4a", 0, 0.0989, 0], ["Bi", "4a", 0, 0.1507, 0.4251], ["Cu", "4a", 0, 0.4573, 0.1949], ["Al", "4a", 0, 0.2073, 0.7383], ["S", "4a", 0, 0.0747, 0.7778], ["S", "4a", 0, 0.2906, 0.1085], ["S", "4a", 0, 0.2928, 0.3853], ["S", "4a", 0, 0.344, 0.7633], ["S", "4a", 0, 0.4955, 0.0178]], "relaxed_in": "r²SCAN", "starting_structure": "a calculated one from the Alexandria database"}, "values": {"mean_charges_e": {"Bi": 1.32, "Cu": 0.52, "Al": 2.33, "S": -1.1}, "charges_of_unlike_sites_e": {"S1": -1.05, "S2": -1.36, "S3": -1.15, "S4": -1.05, "S5": -0.89}, "mean_basin_volumes_Å3": {"Bi": 23.6, "Cu": 15.1, "Al": 5.1, "S": 26.2}}, "ground_state": {"method": "r²SCAN", "program": "our DFT code", "energy_above_hull_meV_per_atom": 100, "magnetic_order": "none"}, "run_times": {"this_property": ["Our DFT code, r²SCAN single point with Bader charges (18 atoms, 120 k-points): 65 s on 4 vCPUs (AMD EPYC)."]}}